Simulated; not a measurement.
{"fragment": "CN", "formula": "CN", "face": "Al₃Sc(111)", "about": "Part of a network of reactions for the thermal atomic layer deposition of Al3Sc on itself. The slab was cut from the crystal at rev-vdW-DF2's lattice (a = 4.094 Å), and is 7.3 Å thick, with its lowest 50% of atoms held and Al and Sc outermost. In rev-vdW-DF2 it had the lowest surface energy of 9 endings of 5 low-index faces that aren't polar, each in its smallest cell, at chemical potentials midway between those of the film's equilibria with its two neighbouring solids. In rev-vdW-DF2's tests of this slab with Cl, CO and an adatom, a finer k-mesh than the energies' moved an energy of adsorption by up to 0.03 eV (2.3%), a wider cell (where the site was the same) by 0.04 eV (2.8%), and more held layers by 0.11 eV (7.6%), where the percentages are of those energies' mean size.", "method": "Plane-wave PAW DFT. rev-vdW-DF2 made the structures and vibrations, from starts that learned potentials proposed, and r²SCAN+rVV10, optB88-vdW and RPBE are single points on those structures. optB88-vdW is close kin to rev-vdW-DF2, so their agreement shows little, and RPBE has no dispersion, so it binds large fragments too weakly. A star marks what is adsorbed. Each fragment is alone in its cell on a clean face, where a film that grows is crowded and rough. Energies are electronic, with no zero-point energy unless they say so. The slab is Al48Sc16, with its lowest 32 atoms held, in a cell of 1.16 nm² by 22.5 Å, with a dipole correction. Its k-mesh is 2×2 shifted for structures and 3×3 shifted for energies, which are extrapolated from a Gaussian smearing of 0.2 eV. Each energy had a search for lower electronic states. rev-vdW-DF2's also tested for a magnet, and the other methods have spin only where it found one. Free molecules and solids were relaxed in rev-vdW-DF2 too, in cells and meshes of their own, and each method has one cutoff for them and the slab. Atoms count as bonded within 1.22 times the sum of their covalent radii plus 0.1 Å, and hollows of different stacking aren't told apart. Wavenumbers are with the slab held still, so by the reduced mass the stretch of a bond to one of its atoms is too low, by up to about half where that atom is much the lighter.", "search": "The learned potential PET-MAD relaxed 40 starts, which were made by docking it at random sites. It then tried 16 changes to the lowest. Another learned potential relaxed 48 more starts. DFT relaxed 6 of the proposed structures.", "known_errors": ["Against 9 binding energies of H, O and small molecules on Ru, Rh and Ir, derived from measurements, the mean absolute error was 0.33 eV (29% of the mean size) in rev-vdW-DF2, 0.49 (43%) in r²SCAN+rVV10, 0.33 (29%) in optB88-vdW and 0.29 (25%) in RPBE. In rev-vdW-DF2, all of them were too strong. RPBE's error is mostly that of NH₃ and two alkanes, which it binds too weakly or not at all. In rev-vdW-DF2, 7 differences between them of over 0.2 eV (0.61 on average) were 25% off, and 100% had the right sign. So rev-vdW-DF2 missed our pass mark (0.2 eV and 25%, with differences under 50% off and 85% right in sign). Trends between faces are barely tested. No measured case had a halogen, a precursor or a large ligand, or was on Mo or a compound.", "A random 75 early fragments were searched again, about three times as hard and from another seed. In rev-vdW-DF2 that found a state over 0.1 eV lower (3% of a mean formation energy) in 6 of them, by at most 0.8 eV. The larger ones among them had had about 50 to 65 starts on PET-MAD, where later ones have 112."], "formation_energy_eV": {"reaction": "CH4(g) + NH3(g) → CN* + 3.5 H2(g)", "rev-vdW-DF2": 1.83, "r²SCAN+rVV10": 2.09, "optB88-vdW": 1.64, "RPBE": 2.73, "range": "1.09 eV, 53% of their mean size (0.45 eV without RPBE)", "signs": "agree"}, "in_rev-vdW-DF2": {"bonded": "C to 2 Al and 2 Sc; N to 2 Al and 2 Sc", "bonds_to_the_slab_Å": {"C1–Al(s)": [2.0, 2.01], "C1–Sc(s)": [2.21, 2.57], "N2–Al(s)": [1.95, 2.0], "N2–Sc(s)": [2.17, 2.58]}, "own_bonds_Å": {"C1–N2": 1.39}, "bader_charge_e": -2.9, "bader_charges_e": {"C1": -1.12, "N2": -1.78}, "work_function_eV": {"clean": 4.43, "with_it": 4.34}, "d_band_centre_of_the_bonded_atoms_when_clean_eV": 1.94, "largest_move_of_a_slab_atom_Å": 0.82, "wavenumbers_cm-1": "221 353 406 496 621 1054", "poses_and_their_eV_above_it_on_the_structures_mesh": [["C to 2 Al and 2 Sc; N to 2 Al and 2 Sc", 0.0], ["C to 1 Al and 1 Sc; N to 1 Sc", 0.26], ["C to 2 Al and 1 Sc; N to 1 Al and 1 Sc", 0.31], ["C to 2 Al and 1 Sc; N to 2 Al and 1 Sc", 0.52]], "structure_Å": "C1 0.00 0.00 0.21; N2 -1.38 -0.03 0.20; Sc(s) -0.66 0.58 -2.20; Sc(s) 1.97 -0.91 -0.16; Al(s) -0.66 -1.82 -0.30; Al(s) 0.91 1.79 0.12; Sc(s) -3.31 -0.93 -0.19; Al(s) -2.16 1.76 0.12"}, "notes_on_the_results": {"doubts": ["It moves an atom of the slab by 0.82 Å, so it doesn't simply lie on the face as that was cut."]}, "run_times": ["a search for a fragment's poses with the learned potential PET-MAD (66 atoms): 137 s on 16 vCPUs (AMD EPYC).", "relaxations with a learned potential, and not DFT (66 atoms): 7 s on one shared H100.", "rev-vdW-DF2 relaxation of a slab, 7 runs (64 to 66 atoms): 17 to 84 s each on 16 vCPUs (AMD EPYC).", "rev-vdW-DF2 single point on a slab, with a search for lower electronic states, 3 runs (64 to 66 atoms): 12 to 182 s each on 16 vCPUs (AMD EPYC).", "r²SCAN+rVV10 single point on a slab, with a search for lower electronic states, 2 runs (64 to 66 atoms): 69 to 77 s each on 16 vCPUs (AMD EPYC).", "optB88-vdW single point on a slab, with a search for lower electronic states, 2 runs (64 to 66 atoms): 29 to 34 s each on 16 vCPUs (AMD EPYC).", "RPBE single point on a slab, with a search for lower electronic states, 2 runs (64 to 66 atoms): 25 to 29 s each on 16 vCPUs (AMD EPYC).", "rev-vdW-DF2 force constants of an adsorbate by finite differences in the DFT code (66 atoms): 127 s on 16 vCPUs (AMD EPYC)."]}